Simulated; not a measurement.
{"title": "On ScF₃(100) at its sixfold site, one Sc atom takes 2 Me₂amd in exchange for the surface's halide", "sort": "ligand exchange", "process": "A model of a step in thermal atomic layer etching. Materials and reagents are varied systematically, so this pair needn't be a known or workable etch.", "surface": "ScF₃(100) at its sixfold site. The reacting atom is one of the top Sc atoms, chosen for its bonds to F. It starts with 6 F as neighbours, of which 1 F is terminal.", "notation": "Each energy is that of its equation's right side less the left, so it's negative where energy is released. What isn't in square brackets is a gas. Me₂amd is N,N'-dimethylacetamidinate.", "series": [{"series": "On fluorides and fluorinated surfaces, a metal atom takes 2 Me₂amd in exchange for the surface's halide", "what_changes": "the surface", "here": "ScF₃(100) at its sixfold site"}, {"series": "On ScF₃(100) at its sixfold site, one Sc atom takes 2 of an anionic ligand in exchange for the surface's halide", "what_changes": "the ligand", "here": "Me₂amd"}, {"series": "On ScF₃(100) at its sixfold site, one Sc atom takes one Me₂amd after another", "what_changes": "their number", "here": 2}], "method": {"slab": "The slab was cut from the crystal, at r²SCAN+rVV10's lattice, as a stoichiometric and nonpolar one whose ending the learned potential PET-MAD chose. Both its sides were relaxed in r²SCAN+rVV10 before its lowest atoms were held. For this record DFT relaxed all but the 35 held atoms of the slab's 120 (Sc₃₀F₉₀), in a periodic cell of 12.72 by 12.72 Å at 90° (1.62 nm²) that is 32.5 Å high.", "dft": "Plane-wave PAW DFT in our DFT code, with a cutoff of 570 eV (around which the plane waves fade out), the Γ point alone, Gaussian smearing of 0.02 eV and a dipole correction. Each gas is one molecule in a box, at the same cutoff. Structures were converged on r²SCAN+rVV10's own forces, to 0.03 eV/Å unless a doubt says otherwise, by our optimiser, in which a learned potential only chooses the next point. Each energy is then a single point with a search for lower electronic states, magnetic ones included. The values in HSE06-D3(BJ), rev-vdW-DF2, RPBE and ωB97M-V are such single points on r²SCAN+rVV10's structures, and not those methods' own minima or saddles. RPBE has no dispersion term, so can put a state that dispersion binds, as it does a large adsorbed molecule, far too high.", "search": "Each changed surface was searched with the potential PET-MAD-S 1.6, learned from r²SCAN without spin, with D3(BJ) added, in 144 to 672 relaxations from random starts, short hot dynamics, ligands placed anew and hops of anions. Only forms in which every ligand is whole and bonded to the reacting atom, and no other metal atom has moved by over 1.6 Å, were counted. Those counts include a deeper search, from new starts and with more moves of anions, for the surface with 2 Me₂amd on its Sc atom and 2 F fewer and the surface without its Sc atom and 3 F. The vacancy was also searched without the limit on moves, which gained 0.1 eV at most. Molecules' shapes and spins were searched with the learned potential OrbMol-v2. DFT relaxed the lowest one or few of each, and its own lowest is given. A lower form may exist.", "crystal": "The bulk crystal is ScF₃ in the space group Pm-3m, relaxed in r²SCAN+rVV10, with a 5×5×5 mesh of k-points."}, "known_errors": ["This sort missed our check against the temperatures at which chlorosilanes and TiCl₄ begin to etch fluoride powders, which tests only an order. Over 17 cases, the energy of an atom's whole removal from one flat face in r²SCAN+rVV10 put 28 of 38 like pairs (74%) in the measured order, where the mark was 75% and chance gives 50%. Those cases rest on seven slabs, and no other ligand or sort of surface was tested.", "A search with twice the effort and another seed led DFT to a form of one of the changed surfaces over 0.1 eV lower in 11 of 46 repeated cases (by up to 1.33 eV). Those repeats were made without any deeper search. On halides, slabs with 1.5 to 2.1 times the atoms changed 12 cases' energies by 0.076 eV on average (2.1% of their mean size), and by at most 0.22. VASP, on the same structures and where it found the same total moments, changed 26 cases' energies by 0.035 eV on average (1.3% of their mean size), and by at most 0.18. A finer k-mesh changed 24 cases' energies by 0.007 eV on average (0.2% of their mean size), and by at most 0.08.", "With two or more ligands on the atom, one search alone can miss a far lower form. ", "Molecules and crystals passed our check of the changes between like cases, against measured or tabulated enthalpies, which include the vibrations that these energies lack. r²SCAN+rVV10's mean errors, with their shares of the enthalpies' mean size, were 0.17 eV (5%) for 19 sublimations of halides, 0.10 eV (9%) for 13 gaseous dimers and adducts, 0.31 eV (33%) for 9 gas reactions that each exchange two to four F for Cl (half of it from InF₃ alone) and 0.33 eV (35%) for 4 reactions that form gaseous acetylacetonates. In the first two groups its values mostly lie above the enthalpies. On r²SCAN+rVV10's structures the four shares were 4, 8, 50 and 52% in HSE06-D3(BJ); 11, 10, 39 and 46% in rev-vdW-DF2; 43, 42, 41 and 53% in RPBE; 4, 5, 35 and 24% in ωB97M-V.", "Energies are electronic ones, extrapolated to no smearing, with no zero-point, thermal or entropy terms and no spin–orbit coupling. They hold for this slab and coverage, and the slab's size wasn't varied for this case.", "These are differences between minima. No barrier was calculated, nor any decomposition of the ligands, and each gas is the one written molecule, though some would condense or form larger ones."], "doubts": ["Some of these results are doubtful; see the notes after them."], "values": [{"quantity": "energy to take up the last ligand from its acid", "definition": "[the surface with 1 Me₂amd on its Sc atom and 1 F fewer] + H(Me₂amd) → [the surface with 2 Me₂amd on its Sc atom and 2 F fewer] + HF", "eV": {"r²SCAN+rVV10": 0.79, "HSE06-D3(BJ)": 0.94, "rev-vdW-DF2": 1.01, "RPBE": 2.39, "ωB97M-V": 0.76}, "agreement": "The 4 methods with dispersion agree on the sign, and span 0.25 eV, or 32% of r²SCAN+rVV10's value. RPBE, without dispersion, has the same sign as r²SCAN+rVV10."}, {"quantity": "energy for the atom to leave with its ligands", "definition": "[the surface with 2 Me₂amd on its Sc atom and 2 F fewer] → [the surface without its Sc atom and 3 F] + ScF(Me₂amd)₂", "eV": {"r²SCAN+rVV10": 4.41, "HSE06-D3(BJ)": 4.65, "rev-vdW-DF2": 3.9, "RPBE": 1.97, "ωB97M-V": 4.44}, "agreement": "The 4 methods with dispersion agree on the sign, and span 0.75 eV, or 17% of r²SCAN+rVV10's value. RPBE, without dispersion, has the same sign as r²SCAN+rVV10."}, {"quantity": "energy for the atom to leave as its plain halide", "definition": "[the starting surface] → [the surface without its Sc atom and 3 F] + ScF₃", "eV": {"r²SCAN+rVV10": 4.58, "HSE06-D3(BJ)": 5.08, "rev-vdW-DF2": 4.35, "RPBE": 4.2, "ωB97M-V": 4.59}, "agreement": "The 4 methods with dispersion agree on the sign, and span 0.73 eV, or 16% of r²SCAN+rVV10's value. RPBE, without dispersion, has the same sign as r²SCAN+rVV10."}, {"quantity": "energy of the whole removal from this site", "definition": "[the starting surface] + 2 H(Me₂amd) → [the surface without its Sc atom and 3 F] + ScF(Me₂amd)₂ + 2 HF", "eV": {"r²SCAN+rVV10": 4.99, "HSE06-D3(BJ)": 5.34, "rev-vdW-DF2": 4.83, "RPBE": 5.04, "ωB97M-V": 4.95}, "agreement": "The 4 methods with dispersion agree on the sign, and span 0.51 eV, or 10% of r²SCAN+rVV10's value. RPBE, without dispersion, has the same sign as r²SCAN+rVV10."}, {"quantity": "energy of the whole removal from the bulk crystal", "definition": "[one Sc atom's share of the bulk crystal] + 2 H(Me₂amd) → ScF(Me₂amd)₂ + 2 HF", "eV": {"r²SCAN+rVV10": 4.18, "HSE06-D3(BJ)": 3.97, "rev-vdW-DF2": 3.76, "RPBE": 3.32, "ωB97M-V": 4.15}, "agreement": "The 4 methods with dispersion agree on the sign, and span 0.42 eV, or 10% of r²SCAN+rVV10's value. RPBE, without dispersion, has the same sign as r²SCAN+rVV10."}], "notes": ["In the search for the surface with 2 Me₂amd on its Sc atom and 2 F fewer, the learned potential met a form 0.93 eV below its own lowest, in which a ligand was no longer bonded to the reacting atom, and which DFT didn't calculate. That form was passed over, so the state may be metastable."], "states": {"about": "All of these are r²SCAN+rVV10's, unless a key names another method. An atom's number is its place in the cell, and a bonded neighbour is any atom within about 1.3 times the sum of the covalent radii. A slab's gap and edges are those of the whole thin slab at its k-points, surface states and underside included, so they aren't the material's own. Where a molecule has no bound empty level, its LUMO is a state of its box. The dipole is the whole cell's, and is positive where its positive end is on top. Numbers differ from state to state. Positions are those of the reacting atom, its ligands and their bonded neighbours, or of the atoms around a vacancy, with the vacuum along +z.", "each": [{"state": "the starting surface", "formula": "Sc₃₀F₉₀", "bonded_neighbours_Å": {"Sc30": "F115 1.83, F93 2.07, F106 2.07, F110 2.07, F92 2.07, F90 2.15"}, "bonds_that_tie_it_to_the_surface_Å": {"Sc30": [2.07, 2.07, 2.07, 2.07, 2.15]}, "bader_charges_e": {"Sc30": 2.25}, "gap_eV": {"r²SCAN+rVV10": 5.96, "HSE06-D3(BJ)": 7.66}, "band_edges_from_the_vacuum_eV": {"r²SCAN+rVV10": {"highest_filled": -10.08, "lowest_empty": -4.12}, "HSE06-D3(BJ)": {"highest_filled": -11.18, "lowest_empty": -3.52}}, "dipole_e_Å": 0.01, "positions_Å": "Sc30 0.02 -0.01 16.37; F90 0.09 -0.13 14.22; F92 -1.93 0.63 16.08; F93 -0.62 -1.97 16.28; F106 1.97 -0.67 16.30; F110 0.68 1.93 16.11; F115 -0.08 0.12 18.19"}, {"state": "the surface with 1 Me₂amd on its Sc atom and 1 F fewer", "formula": "Sc₃₀C₄H₉N₂F₈₉", "other_starts_relaxed_by_dft_lie_higher_by_eV": [0.03, 0.37, 0.62], "bonded_neighbours_Å": {"Sc30": "F91 1.99, F109 2.06, F92 2.07, F105 2.09, F114 2.11, N120 2.11"}, "bonds_that_tie_it_to_the_surface_Å": {"Sc30": [1.99, 2.06, 2.07, 2.09, 2.11]}, "ligands'_bonds_to_metal_atoms_Å": ["Me₂amd: N120–Sc30 2.11, N124–Sc23 2.17"], "rise_from_its_starting_place_Å": -0.16, "bader_charges_e": {"Sc30": 2.23, "N120": -1.29, "N124": -1.31, "sum over the ligands": -0.53}, "gap_eV": {"r²SCAN+rVV10": 3.04, "HSE06-D3(BJ)": 4.23}, "dipole_e_Å": 1.05}, {"state": "the surface with 2 Me₂amd on its Sc atom and 2 F fewer", "formula": "Sc₃₀C₈H₁₈N₄F₈₈", "other_starts_relaxed_by_dft_lie_higher_by_eV": [0.11, 0.28, 0.38], "bonded_neighbours_Å": {"Sc30": "F91 2.01, F92 2.02, F105 2.08, F109 2.12, N138 2.18, N119 2.21"}, "bonds_that_tie_it_to_the_surface_Å": {"Sc30": [2.01, 2.02, 2.08, 2.12]}, "ligands'_bonds_to_metal_atoms_Å": ["Me₂amd: N119–Sc30 2.21, N123–Sc23 2.16", "Me₂amd: N134–Sc21 2.18, N138–Sc30 2.18"], "rise_from_its_starting_place_Å": -0.21, "bader_charges_e": {"Sc30": 2.2, "N119": -1.3, "N123": -1.32, "N134": -1.3, "N138": -1.28, "sum over the ligands": -1.19}, "gap_eV": {"r²SCAN+rVV10": 3.03, "HSE06-D3(BJ)": 4.19}, "band_edges_from_the_vacuum_eV": {"r²SCAN+rVV10": {"highest_filled": -5.35, "lowest_empty": -2.32}, "HSE06-D3(BJ)": {"highest_filled": -5.9, "lowest_empty": -1.71}}, "dipole_e_Å": 1.69, "positions_Å": "Sc21 -1.25 -3.64 16.02; Sc23 -3.82 1.32 15.93; Sc30 -0.40 0.06 16.17; F91 -1.98 0.93 15.29; F92 -1.34 -1.64 15.65; F105 0.37 -0.05 14.23; F109 0.69 1.88 16.11; N119 -1.14 0.85 18.09; C120 -0.04 1.29 18.94; C121 -2.34 0.80 18.67; C122 -2.44 0.97 20.16; N123 -3.44 0.62 17.94; C124 -4.70 0.30 18.62; H125 -0.25 2.26 19.41; H126 0.21 0.58 19.72; H127 0.85 1.43 18.33; H128 -2.17 1.99 20.43; H129 -3.43 0.77 20.55; H130 -1.73 0.32 20.68; H131 -5.10 1.14 19.20; H132 -4.60 -0.56 19.28; H133 -5.45 0.05 17.88; N134 -0.46 -2.95 17.93; C135 -0.89 -3.89 18.96; C136 0.57 -2.16 18.18; C137 1.30 -2.27 19.49; N138 0.95 -1.25 17.26; C139 2.28 -0.68 17.39; H140 -1.68 -4.54 18.57; H141 -1.30 -3.39 19.84; H142 -0.07 -4.55 19.29; H143 0.58 -2.34 20.31; H144 1.88 -3.20 19.50; H145 1.96 -1.43 19.68; H146 3.04 -1.45 17.59; H147 2.41 0.07 18.18; H148 2.52 -0.16 16.45"}, {"state": "H(Me₂amd)", "formula": "C₄H₁₀N₂", "other_starts_relaxed_by_dft_lie_higher_by_eV": [0.05], "bonded_neighbours_Å": {"H1": "N2 1.00"}, "bader_charges_e": {"H1": 0.39, "N6": -1.24}}, {"state": "HF", "formula": "HF", "bonded_neighbours_Å": {"H1": "F2 0.92"}, "bader_charges_e": {"H1": 0.72, "F2": -0.72}}, {"state": "the surface without its Sc atom and 3 F", "formula": "Sc₂₉F₈₇", "other_starts_relaxed_by_dft_lie_higher_by_eV": [0.13, 0.51, 0.78], "bonded_neighbours_Å": {"F88": "Sc20 1.85", "F90": "Sc23 2.02, Sc24 2.17", "F111": "Sc27 1.95, Sc17 2.05", "Sc27": "F111 1.95, F102 2.03, F103 2.04, F97 2.08, F108 2.09, F96 2.12", "Sc21": "F63 1.96, F104 2.03, F92 2.07, F105 2.10, F107 2.10, F91 2.10", "Sc28": "F110 1.83, F106 2.11, F83 2.11, F103 2.11, F99 2.13, F104 2.16", "Sc24": "F72 1.96, F108 2.04, F98 2.06, F91 2.09, F97 2.09, F90 2.17", "Sc17": "F51 1.96, F81 2.00, F82 2.02, F80 2.03, F73 2.05, F111 2.05"}, "gap_eV": {"r²SCAN+rVV10": 5.52, "HSE06-D3(BJ)": 7.12}, "dipole_e_Å": 1.14, "positions_Å": "Sc17 3.83 -1.26 11.92; Sc21 11.31 -4.97 15.66; Sc24 7.96 -2.74 15.91; Sc27 4.99 -1.30 15.62; Sc28 2.59 -4.58 16.35; F88 0.06 -0.02 14.17; F90 8.70 -0.74 16.27; F111 3.99 -1.08 13.96"}, {"state": "ScF(Me₂amd)₂", "formula": "ScC₈H₁₈N₄F", "bonded_neighbours_Å": {"Sc1": "F2 1.85, N18 2.17, N7 2.17, N3 2.18, N22 2.18, C20 2.59, C5 2.59"}, "bader_charges_e": {"Sc1": 2.09, "F2": -0.74, "N3": -1.33, "N7": -1.33, "N18": -1.33, "N22": -1.34}, "homo_lumo_gap_eV": {"r²SCAN+rVV10": 3.68, "HSE06-D3(BJ)": 4.56}, "positions_Å": "Sc1 10.07 10.08 10.91; F2 10.99 11.64 11.29; N3 9.05 9.26 12.65; C4 7.91 9.34 13.51; C5 9.98 8.30 12.79; C6 9.94 7.26 13.86; N7 10.95 8.35 11.88; C8 12.01 7.37 11.89; H9 7.28 10.17 13.18; H10 8.18 9.54 14.56; H11 7.29 8.44 13.50; H12 10.89 7.23 14.39; H13 9.81 6.27 13.41; H14 9.14 7.42 14.57; H15 12.63 7.43 12.80; H16 11.65 6.34 11.81; H17 12.67 7.56 11.04; N18 8.37 10.43 9.59; C19 7.02 10.90 9.46; C20 9.03 9.92 8.54; C21 8.39 9.83 7.19; N22 10.26 9.50 8.81; C23 11.11 8.90 7.81; H24 6.67 11.25 10.43; H25 6.94 11.74 8.76; H26 6.33 10.12 9.12; H27 7.51 9.19 7.23; H28 9.07 9.43 6.44; H29 8.05 10.82 6.87; H30 11.34 9.58 6.99; H31 12.05 8.62 8.27; H32 10.68 7.99 7.38"}, {"state": "ScF₃", "formula": "ScF₃", "bonded_neighbours_Å": {"Sc1": "F3 1.84, F4 1.84, F2 1.84"}, "bader_charges_e": {"Sc1": 2.16, "F4": -0.72}}]}, "notes_on_the_results": {"doubts": ["In the surface without its Sc atom and 3 F, 3 atoms that lay over 6 Å from the site have moved by over 0.9 Å, so its energy includes a wider rearrangement, and may depend on the cell.", "Against the bulk crystal the vacancy costs 0.81 eV in r²SCAN+rVV10 but 1.38 in HSE06-D3(BJ), so its form may be peculiar to the former."]}, "run_times": ["r²SCAN+rVV10 relaxation in our DFT code, with the learned potential PET-MAD choosing the steps, 19 runs (116 to 148 atoms): 50 to 296 s each on 16 vCPUs (AMD EPYC, Intel Xeon).", "r²SCAN+rVV10 single point in our DFT code, with a search for lower electronic states, 19 runs (116 to 148 atoms): 88 to 332 s each on 16 vCPUs (AMD EPYC, Intel Xeon, Intel Xeon 6975P-C).", "search for low forms with the learned potential PET-MAD and D3(BJ), 7 runs (116 to 148 atoms): 1,664 to 8,216 s each on 16 vCPUs (AMD EPYC, Intel Xeon).", "search for low forms with the learned potential PET-MAD and D3(BJ) (120 atoms): 2,358 s on 32 vCPUs (AMD EPYC).", "rev-vdW-DF2 single point in our DFT code, with a search for lower electronic states, 5 runs (116 to 148 atoms): 53 to 109 s each on 16 vCPUs (AMD EPYC, Intel Xeon 6975P-C).", "RPBE single point in our DFT code, with a search for lower electronic states, 5 runs (116 to 148 atoms): 38 to 118 s each on 16 vCPUs (AMD EPYC, Intel Xeon).", "HSE06-D3(BJ) single point in our DFT code, with a search for lower electronic states, 3 runs (120 to 148 atoms): 22 to 24 s each on one H100.", "ωB97M-V single point in our DFT code, with a search for lower electronic states, 2 runs (116 to 120 atoms): 48 to 54 s each on one H200.", "ωB97M-V single point in our DFT code, with a search for lower electronic states, 2 runs (134 to 148 atoms): 58 to 60 s each on one H100.", "search for a molecule's low forms with the learned potential OrbMol-v2, 4 runs (2 to 32 atoms): 13 to 149 s each on 8 vCPUs (AMD EPYC).", "r²SCAN+rVV10 relaxation of a molecule in our DFT code, with the learned potential OrbMol-v2 choosing the steps, 5 runs (2 to 32 atoms): 12 to 89 s each on 16 vCPUs (AMD EPYC, Intel Xeon).", "r²SCAN+rVV10 single point of a molecule in our DFT code, with a search for lower electronic states, 4 runs (2 to 16 atoms): 32 to 47 s each on 8 vCPUs (AMD EPYC).", "rev-vdW-DF2 single point of a molecule in our DFT code, with a search for lower electronic states, 3 runs (2 to 16 atoms): 18 to 47 s each on 8 vCPUs (AMD EPYC).", "RPBE single point of a molecule in our DFT code, with a search for lower electronic states, 3 runs (2 to 16 atoms): 9 to 29 s each on 8 vCPUs (AMD EPYC).", "HSE06-D3(BJ) single point of a molecule in our DFT code, with a search for lower electronic states, 2 runs (16 to 32 atoms): 27 to 285 s each on 16 vCPUs (AMD EPYC, Intel Xeon).", "ωB97M-V single point of a molecule in our DFT code, with a search for lower electronic states, 2 runs (16 to 32 atoms): 129 to 840 s each on 16 vCPUs (AMD EPYC, Intel Xeon).", "HSE06-D3(BJ) single point of a molecule in our DFT code, with a search for lower electronic states, 2 runs (2 to 4 atoms): 19 to 24 s each on 8 vCPUs (AMD EPYC).", "ωB97M-V single point of a molecule in our DFT code, with a search for lower electronic states, 2 runs (2 to 4 atoms): 60 to 66 s each on 8 vCPUs (AMD EPYC).", "HSE06-D3(BJ) single point in our DFT code, with a search for lower electronic states (116 atoms): 19 s on one H200.", "r²SCAN+rVV10 single point of a molecule in our DFT code, with a search for lower electronic states (32 atoms): 105 s on 16 vCPUs (Intel Xeon).", "rev-vdW-DF2 single point of a molecule in our DFT code, with a search for lower electronic states (32 atoms): 58 s on 16 vCPUs (AMD EPYC).", "RPBE single point of a molecule in our DFT code, with a search for lower electronic states (32 atoms): 43 s on 16 vCPUs (Intel Xeon).", "HSE06-D3(BJ) single point in our DFT code, with a search for lower electronic states (116 atoms): 559 s on 16 vCPUs (Intel Xeon).", "ωB97M-V single point in our DFT code, with a search for lower electronic states (116 atoms): 2,511 s on 16 vCPUs (Intel Xeon).", "r²SCAN+rVV10 single point of the bulk crystal in our DFT code, with a search for lower electronic states (4 atoms): 5 s on 16 vCPUs (AMD EPYC).", "rev-vdW-DF2 single point of the bulk crystal in our DFT code, with a search for lower electronic states (4 atoms): 4 s on 16 vCPUs (AMD EPYC).", "RPBE single point of the bulk crystal in our DFT code, with a search for lower electronic states (4 atoms): 5 s on 16 vCPUs (AMD EPYC).", "HSE06-D3(BJ) single point of the bulk crystal in our DFT code, with a search for lower electronic states (4 atoms): 13 s on one H200.", "ωB97M-V single point of the bulk crystal in our DFT code, with a search for lower electronic states (4 atoms): 16 s on one H200."]}